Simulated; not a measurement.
{"formula": "BeCl2", "space_group": "Ibam", "property": "relaxed structure and ground state", "method": {"name": "r²SCAN", "program": "ABINIT 10.8.3", "in_general": "The crystal is relaxed with density functional theory in ABINIT, a plane-wave PAW code, using r²SCAN, a meta-GGA functional, with spin. DFT starts from a learned potential's guess (PET-MAD or PET-OMat) where that lies near the starting structure, and from the starting structure too where the guess goes far. A few collinear magnetic orders are tried wherever a moment survives, and the relaxation keeps the starting symmetry unless such an order lowers it. All this is at 0 K, for perfectly ordered crystals, without zero-point energy, spin–orbit coupling, a Hubbard U or long-range dispersion forces. ABINIT's PAW files are the JTH set, which was made with PBE."}, "values": {"volume_Å3_per_atom": 23.78, "density_g_per_cm3": 1.86, "formation_energy_eV_per_atom": -1.637, "band_gap_eV": 7.19, "least_direct_gap_eV": 7.47, "magnetic_order": "none"}, "structure": {"cell": {"a": 5.415, "b": 10.062, "c": 5.238}, "sites": [["Be", "4a", 0, 0, 0.25], ["Cl", "8j", 0.2024, 0.1091, 0]], "relaxed_in": "r²SCAN", "starting_structure": "a measured one from the Crystallography Open Database", "before_relaxation": {"space_group": "Ibam", "cell": {"a": 5.285, "b": 9.807, "c": 5.227}, "sites": [["Be", "4a", 0, 0, 0.25], ["Cl", "8j", 0.207, 0.1117, 0]]}}, "measured": ["Measured at an unlisted temperature: a = 5.285 Å, b = 9.807 Å and c = 5.227 Å (Zhurnal Neorganicheskoi Khimii 45, 1619, 2000; COD 1526848). The relaxed volume is 5.3% larger. In the measured cell, the relaxed fractional coordinates put every atom within 0.04 Å of its measured place."], "notes_on_the_results": {"notes": ["Relaxed BeCl₂: space group Ibam, 6 atoms in the primitive cell, 23.78 Å³ per atom, 1.86 g/cm³", "Neighbours: Be has 4 Cl at 2.03 Å [BeCl₄ tetrahedron, angles 100 to 115°]. Cl has 2 Be at 2.03 Å (80° apart). The shortest Be–Be distance is 2.62 Å.", "The strongest bonds, judged by their lengths, form chains, and the shortest contact between those is Cl–Cl at 3.89 Å.", "Formation energy: −1.637 eV per atom, from hcp Be (space group P6_3/mmc) and Cl₂ molecules.", "Magnetism: no moments survive from a start with parallel spins.", "Band gap (r²SCAN): 7.19 eV, indirect, from a point near k = (0.53, 0, 0) to Γ. The least direct gap is 7.47 eV, at Γ. Here k is in the reciprocal axes of the conventional cell."]}, "run_times": {"this_calculation": ["ABINIT, r²SCAN single point (6 atoms, 32 k-points, spin-polarised, light settings): 1.9 min on 16 vCPUs (Intel Xeon).", "The learned potential PET-OMat, finite-difference Hessian to precondition DFT's relaxation, 2 runs (6 atoms): 9 to 10 s each on 4 vCPUs (Intel Xeon).", "ABINIT, r²SCAN relaxation, 2 runs (6 atoms): 6.1 min (128 k-points, 3 steps) and 7.2 min (32 k-points, 5 steps) on 16 vCPUs (Intel Xeon).", "ABINIT, r²SCAN single point with band energies (6 atoms, 72 k-points, bands at 106 k-points): 2.7 min on 16 vCPUs (Intel Xeon).", "Together these used 4.8 vCPU-hours."]}}